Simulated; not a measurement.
{"property": "binding of a point defect to a dislocation", "host": "GaSb", "host_structure": "zinc-blende", "dislocation": "30° Shockley partial", "burgers_vector": "1/6⟨112⟩, 2.50 Å long", "line": "⟨110⟩", "glide_plane": "{111}", "core": "Ga core", "form": "glide set, with its core atoms paired along the line", "defect": "Mg in place of Ga", "series": ["Substitutes for Ga, and its vacancy, at the 30° Shockley partial (Ga core) in GaSb, by defect", "Mg in place of Ga at the dislocations of GaSb, by dislocation"], "definition": "The defect's energy in the perfect crystal less that at its best place found at the core, each over the same cell without it, so that a positive value means attraction. The defect is defined by the atoms added and removed, and may take any shape. The main value has the Fermi level at the middle of each method's own gap, and on each side the charge that HSE06 makes stable there, among those found. The cores' own bands keep their filling.", "cell": "A periodic cell of 576 atoms, 17.3 Å long along the line, has two straight dislocations of opposite sign, joined by a ribbon of intrinsic stacking fault. Each lies 21 Å from the nearest other, and the cell was strained to cancel its mean stress, except along the line. The two cores are chemically unlike, and can carry opposite charges, which shifts each one's electrostatic potential. One dislocation takes the defect.", "method": "Plane-wave PAW DFT in our DFT code, at 0 K, with no vibrations or spin–orbit coupling. Every run has a cutoff of 330 eV (the middle of its fade, and below the program's default for many elements), with our DFT code's larger frozen core for Sb, and Gaussian smearing of 0.01 eV. r²SCAN relaxed the structures, at its own lattice. The values in HSE06 and a dielectric-dependent r²SCAN hybrid (6.4% exact exchange, which is 1/ε∞ in r²SCAN) are single points on those. Each supercell's energy follows our DFT code's search for lower electronic states, magnetic ones included. The reference is a perfect supercell of 576 atoms with the same length along the line. Forces are under 0.02 eV/Å, at the k-point (¼, ¼, ¼). Charged cells have Kumagai and Oba's correction, with r²SCAN's static permittivity (a mean of 16.8), and the two cells are aligned by the potential at the atoms farthest from the cores. A charge counts only where our own test finds its carriers bound to the defect, and not spread through the cell or along a core. A carrier that only a hybrid's own relaxation would trap is missed.", "search": "At the core the learned potential PET-MAD made 62 relaxations, from unlike sites and from random leaps. At each charge of the main search another learned potential relaxed 42 starts. DFT relaxed 19 structures: the lowest of those and some sites picked for their strain or bonding, and at other charges its own lowest and some with a bond opened. The perfect crystal was searched likewise, with 4 in DFT.", "known_errors": "This kind of calculation missed its small check against measurements. In Si, r²SCAN binds neutral O 44% and neutral B 90% more strongly than measured, and neutral Au 53% more weakly, though measurements average over sites. A weaker check of sites, mostly against images of nitride alloys, passed with 9 of 10: in eight cases in GaN, AlN and diamond (four from one experiment) r²SCAN puts the solute on the observed side of the core, as its size alone would, and in GaN it picks the dislocation that gathers more Al, but not the one that gathers more Mg. Binding energies in other hosts, and the charge levels, are unchecked. In 15 repeats, a cell with 1.8 times the atoms changed r²SCAN's binding by 0.025 eV (3%) on average, and by up to 0.08 eV (20%) for a charged dopant in GaAs. In 5, a longer line changed it by 0.016 eV (1%) on average. In 29 random cases, two searches from different seeds, one twice as wide and neither with exchanges of atoms, gave main values within 0.05 eV in 25. For a vacancy and an interstitial in SiC they differed by 0.6 and 0.7 eV (19 and 66%). In 6 cases the energy at some charge differed by over 0.1 eV, so the other charges and the levels are less sure. On 67 bindings in 14 semiconductors, r²SCAN in VASP differed by 0.024 eV (2%) on average, and at most by 0.18 eV (43%), for Cu in InP. That leaves out five in which VASP ended in another spin state, and those in which it gave no value. In 58 tests of r²SCAN, PBEsol and RPBE on small cells, these settings gave forces within 0.5% of those at 600 eV with the default cores.", "doubts": ["A charged defect's binding here includes the electrostatic potential of a charged line, which depends on the distance to the other core, and in a real crystal on its screening.", "Some of these results are doubtful; see the notes after them."], "charge": {"at_the_core": -1, "in_the_perfect_crystal": -1}, "binding_energy_eV": {"r²SCAN": 0.22, "HSE06": 0.22, "dielectric-dependent r²SCAN hybrid": 0.22}, "agreement": "All find attraction. They span 0.00 eV, or 0% of their mean size.", "by_charge": {"+3": {"r²SCAN at the core": "3 Sb at 2.68–2.69 Å, 0.0 μB, but not stable while the clean core is neutral, so the core itself may hold these carriers", "r²SCAN in the perfect crystal": "not calculated"}, "+2": {"r²SCAN at the core": "leaves holes in a band", "r²SCAN in the perfect crystal": "not calculated"}, "+1": {"r²SCAN at the core": "3 Sb at 2.68–2.69 Å, 0.0 μB, and metastable, as freeing carriers to a band gains 0.08 eV", "r²SCAN in the perfect crystal": "leaves holes in a band"}, "0": {"r²SCAN at the core": "leaves holes in a band", "r²SCAN in the perfect crystal": "leaves holes in a band"}, "−1": {"r²SCAN at the core": "4 Sb at 2.77–2.80 Å, 0.0 μB", "r²SCAN in the perfect crystal": "4 Sb at 2.74 Å, 0.0 μB", "binding_eV": {"r²SCAN": 0.22, "HSE06": 0.22}}}, "charge_levels": {"about": "Transitions between the charges that count, in eV above the perfect crystal's valence edge, so with no shallow, hydrogen-like ones. HSE06 has only the charges that r²SCAN makes stable in or near its gap, at the core or in the crystal. The core's are given only within the window in which the clean core stays neutral, as judged by the clean array's bands and by opening a bond to trap two carriers.", "r²SCAN": {"crystal's_gap": 0.42, "in_the_perfect_crystal": "none found", "window": [0.09, 0.36], "at_the_core": "none found", "binding_eV_with_the_Fermi_level_at_the_window's_ends": [0.22, 0.22]}, "HSE06": {"crystal's_gap": 0.78, "in_the_perfect_crystal": "none found", "window": [0.1, 0.69], "at_the_core": {"+1/−1": 0.18}, "binding_eV_with_the_Fermi_level_at_the_window's_ends": [0.38, 0.22]}}, "by_place": {"about": "r²SCAN's binding at each unlike place that it relaxed, with the charge −1 there and in the perfect crystal. It leaves out 1 where the defect didn't hold that charge or the other dislocation changed, which may be lower.", "columns": ["x from the core's middle (Å)", "y", "the clean site's volume (% over the crystal's)", "nearest atoms", "binding (eV)"], "rows": [[1.9, -3.1, 5.0, "4 Sb at 2.77–2.80 Å", 0.22], [1.9, -3.2, 3.8, "4 Sb at 2.77–2.80 Å", 0.19], [-11.2, 11.0, 0.1, "4 Sb at 2.74 Å", 0.02, "between the dislocations"], [0.1, 0.5, -5.2, "1 Ga + 3 Sb at 2.66–2.76 Å", -0.52], [0.1, 0.6, -4.7, "1 Ga + 3 Sb at 2.66–2.75 Å", -0.54]]}, "structures_in_r²SCAN": {"about": "Of the main states. Atoms are given in Å from the guest, with z along the line, and at the core y normal to {111}. The crystal's nearest neighbours are 2.66 Å apart. A Löwdin charge depends on its basis, and suits only a comparison of the two places.", "clean_core": {"period_ang": 8.67, "in_8.67_ang_of_line": {"rings_of_3_4_5_or_7_atoms": {"5": 3}, "atoms_without_their_four_usual_neighbours": {"Ga bonded to 1 Ga and 3 Sb": 2}}, "shortest_and_longest_bonds_ang": {"Ga–Sb": [2.61, 2.76], "Ga–Ga": [2.51, 2.51]}, "least_and_greatest_bond_angle_deg": [87, 130]}, "at_the_core": {"ang_from_the_core's_middle": 3.7, "side": "away from the extra half-plane (stretched)", "clean_site's_Voronoi_volume_percent_over_the_crystal's": 5.0, "clean_site's_neighbours": {"Sb": 4}, "electron's_potential_energy_at_the_clean_site_over_the_far_atoms'_eV": 0.03, "nearest_atoms": "4 Sb at 2.77–2.80 Å", "ang_off_its_site": 0.07, "host_atoms_that_moved_over_0.3_bonds": 0, "Lowdin_charge_e": 1.35, "moment_added_to_the_cell_muB": 0.0, "charge_correction_eV": 0.04, "atoms": ["Mg 0.00 0.00 0.00", "Sb 0.27 2.70 0.59", "Sb 1.36 -1.01 -2.20", "Sb 1.42 -0.96 2.18", "Sb -2.60 -0.88 -0.57", "Ga -3.86 -0.04 1.57", "Ga 1.55 3.53 -1.58", "Ga 0.16 -0.07 4.33", "Ga 0.14 -0.08 -4.35", "Ga 1.33 -3.60 2.09", "Ga -2.54 -3.53 -0.41", "Ga 3.87 -0.11 -2.09", "Ga 1.32 -3.64 -2.30", "Ga 3.93 -0.12 2.30", "Ga -1.86 3.78 1.74", "Sb -2.43 -0.84 3.82", "Sb 0.48 2.55 -3.86", "Ga 1.74 3.48 2.63", "Ga -3.89 -0.02 -2.77"]}, "in_the_perfect_crystal": {"nearest_atoms": "4 Sb at 2.74 Å", "ang_off_its_site": 0.01, "host_atoms_that_moved_over_0.3_bonds": 0, "Lowdin_charge_e": 1.35, "moment_added_to_the_cell_muB": 0.0, "charge_correction_eV": 0.04, "atoms": ["Mg 0.00 0.00 0.00", "Sb 1.30 -0.92 -2.23", "Sb 1.30 -0.92 2.23", "Sb -2.58 -0.92 0.00", "Sb 0.01 2.74 0.00", "Ga 0.03 -0.02 -4.35", "Ga 0.04 -0.02 4.35", "Ga -3.78 -0.02 -2.16", "Ga -3.78 -0.02 2.16", "Ga -1.24 3.58 -2.16", "Ga -1.24 3.58 2.16", "Ga -2.54 -3.54 0.00", "Ga 2.49 3.58 0.00", "Ga 1.28 -3.54 2.20", "Ga 1.28 -3.54 -2.20", "Ga 3.77 -0.02 -2.20", "Ga 3.77 -0.02 2.20"]}}, "notes_on_the_results": {"doubts": ["Our DFT code warned of gap_may_close in HSE06 and the dielectric-dependent r²SCAN hybrid."]}, "run_times": ["r²SCAN relaxation of the host alone in the dipole's cell, with a search for lower electronic states, in our DFT code (576 atoms): 65 s on one H100.", "a search of a defect's sites and shapes, with the learned potential PET-MAD, 2 runs (576 atoms): 170 to 222 s each on 16 vCPUs (AMD EPYC, Intel Xeon).", "r²SCAN relaxation of the defect in the dipole's cell, with a search for lower electronic states, in our DFT code, 19 runs (576 atoms): 61 to 234 s each on one H100.", "relaxations with a learned potential, and not DFT, 8 runs (576 atoms): 3 to 9 s each on one shared H100.", "r²SCAN relaxation of the host after the guest has left, in the dipole's cell, with a search for lower electronic states, in our DFT code, 2 runs (576 atoms): 94 to 103 s each on one H100.", "HSE06 single point of the defect in the dipole's cell, with a search for lower electronic states, in our DFT code, 2 runs (576 atoms): 157 to 161 s each on one H100.", "HSE06 single point of the host alone in the dipole's cell, with a search for lower electronic states, in our DFT code (576 atoms): 136 s on one H100.", "r²SCAN relaxation of carriers that the clean core traps, in the dipole's cell, with a search for lower electronic states, in our DFT code, 2 runs (576 atoms): 66 to 72 s each on one H100.", "HSE06 single point of carriers that the clean core traps, in the dipole's cell, with a search for lower electronic states, in our DFT code (576 atoms): 133 s on one H100.", "dielectric-dependent r²SCAN hybrid single point of the defect in the dipole's cell, with a search for lower electronic states, in our DFT code (576 atoms): 178 s on one H100.", "dielectric-dependent r²SCAN hybrid single point of the host alone in the dipole's cell, with a search for lower electronic states, in our DFT code (576 atoms): 178 s on one H100.", "r²SCAN relaxation of the host alone in the perfect supercell, with a search for lower electronic states, in our DFT code (576 atoms): 57 s on one H100.", "r²SCAN relaxation of the defect in the perfect supercell, with a search for lower electronic states, in our DFT code, 3 runs (576 atoms): 59 to 67 s each on one H100.", "r²SCAN relaxation of the defect in the perfect supercell, with a search for lower electronic states, in our DFT code (576 atoms): 1,587 s on 60 vCPUs (AMD EPYC).", "HSE06 single point of the defect in the perfect supercell, with a search for lower electronic states, in our DFT code (576 atoms): 157 s on one H100.", "HSE06 single point of the host alone in the perfect supercell, with a search for lower electronic states, in our DFT code (576 atoms): 136 s on one H100.", "dielectric-dependent r²SCAN hybrid single point of the defect in the perfect supercell, with a search for lower electronic states, in our DFT code (576 atoms): 176 s on one H100.", "dielectric-dependent r²SCAN hybrid single point of the host alone in the perfect supercell, with a search for lower electronic states, in our DFT code (576 atoms): 161 s on one H100."]}